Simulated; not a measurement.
{"formula": "Ag2CdZn3Ga2S8", "space_group": "P1", "property": "spontaneous polarisation and its reversal", "method": {"name": "r²SCAN, by the Berry phase along a path from a relaxed non-polar structure, at 0 K", "program": "The DFT code, with our own scripts for that structure, the path, the branch and the barrier", "known_error": "The error of these figures isn't known, since our tests against measurement counted no such run."}, "notes": ["Of six far references that were found, DFT was given only the two that a learned potential, PET-OMat, chose after relaxing each itself. No value here is the potential's.", "References were sought only in the crystal's primitive cell. An antipolar order that needs a larger cell wasn't tried, and could lie far lower, even below the crystal.", "The search can miss a real ferroelectric, as in our tests it did NaNO₂, which reverses by turning its groups.", "The remaining notes are on the crystal's structure and ground state.", "r²SCAN puts Cu's and Ag's filled d levels too high, so such a compound's gap is typically 0.6 to 1.1 eV too narrow, and can close."], "caution": "Some of these results are doubtful; see the notes after them.", "values": {"spontaneous_polarisation_μC_per_cm2": null, "switching_barrier_upper_bound_meV_per_atom": null, "polar_well_depth_upper_bound_meV_per_atom": null, "ideal_switching_field_upper_bound_MV_per_cm": null}, "structure": {"cell": {"a": 6.421, "b": 6.683, "c": 7.917, "alpha": 90.15, "beta": 90.03, "gamma": 89.86}, "sites": [["Ag", "1a", 0, 0, 0], ["Ag", "1a", 0.4882, 0.3203, 0.515], ["Cd", "1a", 0.9903, 0.4999, 0.2605], ["Zn", "1a", 0.4889, 0.8412, 0.2557], ["Zn", "1a", 0.4868, 0.833, 0.7584], ["Zn", "1a", 0.9888, 0.4995, 0.7581], ["Ga", "1a", 0.4896, 0.3445, 1.0032], ["Ga", "1a", 0.985, 0.9879, 0.5137], ["S", "1a", 0.3424, 0.9647, 0.5087], ["S", "1a", 0.3532, 0.5067, 0.775], ["S", "1a", 0.3851, 0.5047, 0.2431], ["S", "1a", 0.3915, 0.0129, 0.0058], ["S", "1a", 0.8438, 0.3524, 0.9934], ["S", "1a", 0.8523, 0.8547, 0.2726], ["S", "1a", 0.8528, 0.823, 0.7412], ["S", "1a", 0.8839, 0.3138, 0.5241]], "relaxed_in": "r²SCAN", "starting_structure": "a calculated one from the Materials Project"}, "ground_state": {"method": "r²SCAN", "program": "dft", "energy_above_hull_meV_per_atom": 8, "magnetic_order": "none"}, "notes_on_the_results": {"notes": ["This run failed a check, so its figures are only in these notes, as calculated, and aren't given as values. The route that was found is so long and so high that it says little of the crystal's own polarisation.", "The polarisation came out as 30.1 μC/cm², along +a. The polarisation is the change from the reference, a non-polar structure halfway to the reversed crystal, on the one branch that the Berry phase follows over 11 points of a path from there to the crystal, which are interpolated and not relaxed. It is the charge that this route carries, and one that moves other atoms, or turns whole molecules, can give another size or the opposite sign.", "Relaxed with its symmetry held, the reference has space group P-1, and came out 123 meV per atom above the crystal.", "With its own axes and origin, it has a = 6.171 Å, b = 7.661 Å, c = 7.782 Å, alpha = 107.6°, beta = 90.05° and gamma = 94.9°, with Ag at 2i (0.465, 0.8138, 0.3605), Cd at 1a (0, 0, 0), Zn at 1c (0, 0.5, 0), Zn at 2i (0.0801, 0.2956, 0.4256), Ga at 2i (0.3876, 0.6867, 0.7987), S at 2i (0.2233, 0.391, 0.7044), S at 2i (0.2358, 0.7705, 0.0782), S at 2i (0.2488, 0.3103, 0.1727) and S at 2i (0.253, 0.869, 0.6481).", "From the reference to the crystal, the crystal's sites move along the polarisation by Ag1 +0.47, Ag2 +1.21, Cd −0.79, Zn1 −0.80, Zn2 +0.50, Zn3 +1.10, Ga1 +0.40, Ga2 +1.19, S1 −1.04, S2 +0.70, S3 +0.27, S4 −0.21, S5 +0.78, S6 −0.20, S7 −0.83 and S8 +0.52 Å, measured from the mean of the S atoms. The largest shift in any direction is 1.67 Å, of Ag.", "Barrier to reversal: at most 453 meV per atom, at 38% of the way from the crystal to the reference. The points between the two are interpolated and not relaxed, so the hump may be far smaller or absent on a better path, and another route could be easier. Without the hump, the barrier would be the reference's own height.", "Ideal switching field: at most 469 MV/cm, from the path's steepest slope of the energy against the polarisation, with the whole crystal turning over at once. Real crystals switch at far lower fields, by moving the walls between domains, if they don't break down first.", "The path has a gap at every point that was calculated, and the reference's is 1.98 eV.", "The search found only far references, which take a large shear, or a shift of over 1.2 Å for some atom or 0.56 Å as a root mean square. A real crystal may well not switch by so long a route.", "A path with a barrier of over 300 meV per atom doesn't show that a field could reverse the crystal."]}, "run_times": {"this_property": ["The learned potential PET-OMat, screening of polarisation-switching paths (16 atoms, 6 paths): 51 s on 4 vCPUs (AMD EPYC).", "r²SCAN relaxation, 3 runs (16 atoms, 36 k-points): from 10 s (2 steps) to 60 s (22 steps) on 16 vCPUs (Intel Xeon), summing to 97 s.", "r²SCAN single point, 2 runs (16 atoms, 120 k-points): 10 to 23 s each on 16 vCPUs.", "r²SCAN relaxation, unconverged (16 atoms, 36 k-points, 30 steps): 1.9 min on 16 vCPUs (Intel Xeon).", "r²SCAN single point with band energies, 2 runs (16 atoms, 36 k-points): 5 s (bands at 22 k-points) and 30 s (bands at 116 k-points) on 16 vCPUs.", "r²SCAN single point with Berry-phase polarisation, 11 runs (16 atoms, 150 k-points): 13 to 41 s each on 16 vCPUs, summing to 5.7 min.", "Together these used 2.8 vCPU-hours."]}}